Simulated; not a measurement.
{"formula": "K2AgAuH6", "space_group": "I4/mmm", "property": "Bader charges", "method": {"name": "r²SCAN, with Bader's analysis of the density", "program": "our DFT code", "known_error": "In our tests on over 100 crystals, our DFT code's and VASP's mean charges of an element differed by 0.01 e in the median, and by about 0.3 e at most, in perchlorates, where our DFT code's match a calculation with all the electrons."}, "notes": ["Sites are numbered by element in the order of the structure's list, and are given only where an element's atoms differ by 0.05 e or more.", "A Bader charge is not an oxidation state: in a salt it's usually smaller, and in an alloy it also counts how the atoms share the space.", "Our own script averages the atoms' charges, and gives any maximum of the density on a bond between two like atoms of a non-metal or metalloid to those atoms.", "The values leave out spin–orbit coupling.", "The remaining notes are on the crystal's structure and ground state.", "The gap in r²SCAN is typically 20 to 30% too narrow, by our tests."], "values": {"mean_charges_e": {"K": 0.83, "Ag": 0.09, "Au": -0.02, "H": -0.29}, "charges_of_unlike_sites_e": {"H1": -0.41, "H2": -0.23}, "mean_basin_volumes_Å3": {"K": 20.6, "Ag": 24.4, "Au": 25.6, "H": 8.7}}, "structure": {"cell": {"a": 5.699, "c": 8.814}, "sites": [["K", "4d", 0, 0.5, 0.25], ["Ag", "2a", 0, 0, 0], ["Au", "2b", 0, 0, 0.5], ["H", "4e", 0, 0, 0.1944], ["H", "8h", 0.2945, 0.2945, 0]], "relaxed_in": "r²SCAN", "starting_structure": "a calculated one, made by putting other elements into a structure from the Materials Project or the Crystallography Open Database and relaxing it with the learned potential PET-OMat"}, "ground_state": {"method": "r²SCAN", "program": "our DFT code", "energy_above_hull_meV_per_atom": 17, "magnetic_order": "none"}, "run_times": {"this_property": ["Our DFT code, r²SCAN single point with Bader charges (10 atoms, 7×7×7 k-mesh): 15 s on 4 vCPUs (Intel Xeon)."]}}